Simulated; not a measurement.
{"formula": "TiTa2Te6", "space_group": "C2/m", "property": "plasma frequency and Fermi velocity", "method": {"name": "r²SCAN+rVV10", "program": "The DFT code and BoltzTraP2 26.3.1", "known_error": "In our tests on 28 metals, its plasma frequencies missed the measured ones by 13% in the median and were mostly too high, most of all in the magnets Fe and FeSn, at 1.7 and 2.6 times the measured."}, "notes": ["BoltzTraP2 interpolated the bands from 6475 irreducible k-points. The sums over the Fermi surface are at 300 K, without spin–orbit coupling. The plasma frequency is Drude's, unscreened. All electrons are taken to have one mean free path λ, which isn't calculated. Correlations that make electrons heavier are left out.", "These are the figures of the magnetic order that is given, and can change much with that order."], "caution": "The crystal's structure or ground state is in some doubt; see the notes after the results.", "values": {"plasma_frequency_eV": 2.86, "rms_fermi_velocity_1e5_m_per_s": 3.77, "resistivity_times_mean_free_path_1e-16_ohm_m2": 24.3, "lowest_plasma_frequency_eV": 0.97, "highest_plasma_frequency_eV": 3.58, "resistivity_times_mean_free_path_along_best_axis_1e-16_ohm_m2": 16.1, "resistivity_times_mean_free_path_along_worst_axis_1e-16_ohm_m2": 139}, "structure": {"cell": {"a": 17.566, "b": 3.709, "c": 8.203, "beta": 110.83}, "sites": [["Ti", "2a", 0, 0, 0], ["Ta", "4i", 0.3271, 0, 0.6538], ["Te", "4i", 0.1617, 0, 0.5902], ["Te", "4i", 0.1676, 0, 0.086], ["Te", "4i", 0.4989, 0, 0.7512]], "relaxed_in": "r²SCAN+rVV10", "starting_structure": "a calculated one from the Alexandria database"}, "ground_state": {"method": "r²SCAN+rVV10", "program": "dft", "energy_above_hull_meV_per_atom": 30, "magnetic_order": "antiferromagnetic", "kind_of_order_is_decided_in_this_method": false}, "notes_on_the_results": {"notes": ["The plasma frequency is 3.58 eV along b, 3.28 at 24° from [101] and 0.97 at 17° from [10−1], with a root mean square of 2.86. On their own k-mesh, these sums have 0.61 states per eV and atom at the Fermi level.", "The resistivity times λ is 16.1 × 10⁻¹⁶ Ω m² along b, 18.6 at 24° from [101] and 139 at 17° from [10−1], with a harmonic mean of 24.3.", "The remaining notes are on the crystal's structure and ground state.", "The magnetic order is undecided, since the lowest states are too close to rank with confidence. DFT often gives a metal weak moments that the real one lacks, so this one's may not be real."]}, "run_times": {"this_property": ["r²SCAN+rVV10 single point with band energies, 29 runs (18 atoms, 225 k-points, spin-polarised): from 65 s (bands at 56 k-points) to 2.6 min (bands at 465 k-points) on 16 vCPUs (AMD EPYC), summing to 60 min.", "BoltzTraP2, band interpolation and Boltzmann transport, 5 runs (18 atoms, 20 bands): from 4 s (56 irreducible k-points) to 41 s (2,324 irreducible k-points) on 4 vCPUs (AMD EPYC), summing to 65 s.", "BoltzTraP2, band interpolation and Boltzmann transport (18 atoms, 20 bands, 6,475 irreducible k-points): 2.6 min on 32 vCPUs (AMD EPYC).", "Together these used 17 vCPU-hours."]}}